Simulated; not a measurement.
{"formula": "TaV5Mn6", "space_group": "Cmmm", "property": "magnetocrystalline anisotropy and orbital moments", "method": {"name": "r²SCAN with spin–orbit coupling, in the projected form, by second variation, summed by tetrahedra, without the spins' canting", "program": "dft", "known_error": "On 20 ferromagnetic metals in our tests, given their measured structures and orders, it had the measured easy direction for 16 and the anisotropy constant within a factor of two for 10, but another order can reverse its sign. r²SCAN has no unique form for spins that can tilt. On 60 random magnets with small cells, in the DFT code but with smearing, older PAW data and coarser k-meshes, the spin–orbit part in its multicollinear form, which we trust less, differed from the projected form's by a median of 21%, and had the other sign for 6."}, "notes": ["With so heavy an element, second variation can be a third off a self-consistent result.", "The anisotropy is for 0 K, and includes the dipolar energy. We haven't tested the orbital moments against measurements.", "The remaining notes are on the crystal's structure and ground state.", "The magnetic orders were compared without spin–orbit coupling, which is strong on Ta, and can change which is lowest.", "r²SCAN can give a metal moments that are too large, or that the real one lacks, and can choose the wrong order.", "r²SCAN's large moments on V made several metals' volumes over 5% too large in our tests."], "structure": {"cell": {"a": 4.237, "b": 12.721, "c": 5.997}, "sites": [["Ta", "2a", 0, 0, 0], ["V", "2d", 0, 0, 0.5], ["V", "4i", 0, 0.3324, 0], ["V", "4j", 0, 0.3334, 0.5], ["Mn", "4l", 0, 0.5, 0.2551], ["Mn", "8n", 0, 0.1687, 0.2534]], "relaxed_in": "r²SCAN", "starting_structure": "a calculated one from the Alexandria database"}, "values": {"anisotropy_constant_MJ_per_m3": 0.12, "anisotropy_energy_meV_per_magnetic_atom": 0.011, "easy_axis": "c", "hard_axis": "a", "direction_is_clear_of_the_k_point_error": true, "spin_magnetisation_T": 0.15, "orbital_moments_μB": {"spins along c": {"Ta": -0.045, "V1": -0.028, "V2": -0.039, "V3": -0.026, "Mn1": 0.009, "Mn2": 0.01}, "spins along b": {"Ta": -0.046, "V1": -0.039, "V2": -0.035, "V3": -0.025, "Mn1": 0.012, "Mn2": 0.008}}}, "ground_state": {"method": "r²SCAN", "program": "dft", "energy_above_hull_meV_per_atom": 44, "magnetic_order": "ferrimagnetic"}, "notes_on_the_results": {"notes": ["In the calculated order, spins are opposed in all of the Mn2–V3 pairs at 2.56 Å and in all of the Mn1–V1 pairs at 2.58 Å. An element's sites are numbered as they come in the structure. The real crystal's pattern can be another.", "Spin–orbit coupling is added to the collinear state by second variation. In r²SCAN the spin moments within atomic spheres are Ta −0.71, V1 −1.93, V2 −1.97, V3 −1.94, Mn1 2.45, Mn2 2.60 μB. The magnetic atoms are taken to be those of V1, V2, V3, Mn1 and Mn2.", "The easiest direction is c. Spins along b cost 0.0106 meV per magnetic atom more, and along a, the hardest, 0.0547. The barrier between the first two is K = 0.116 MJ/m³, to within about 0.038 from the k-points and how they are summed.", "In meV per magnetic atom, the energy along b less that along c is made of +0.0055 from spin–orbit coupling in second variation with smearing, +0.0053 from removing the smearing and −0.0002 from the dipolar fields between the atoms (without a sample's shape). Half the change in each element's spin–orbit energy is Ta +0.0107, V −0.0059, Mn −0.0021. That splits what two elements cause together equally between them, and would add up to the first part if second order were exact. Here the shares add up to +0.0028, which is far from it, so they are at best a rough guide to which element causes the anisotropy.", "Orbital moments are means over a site's atoms, projected on orthogonalised (Löwdin) atomic orbitals, in second variation, and positive where parallel to the atom's spin.", "The anisotropy field 2|K|/M would be 1.92 T and the hardness 2.52, but no field, magnetic hardness or energy product is given as a value where μ₀M is under 0.2 T.", "The dipolar part is summed over the spin density of the run without spin–orbit coupling. It leaves out each atom's field on itself, taking an atom to be all the points that lie nearest to it. With touching spheres as the atoms, it would be −0.0003 meV per magnetic atom, in place of −0.0002.", "In its projected form, r²SCAN sees the spin density only along the direction that is being tested, so a tilt of the spins away from that direction has no exchange field. Symmetry lets the spins cant when they lie along some of these directions. The projected form leaves out the energy of that canting, which can exceed the whole anisotropy, and reverse its sign.", "The finest k-mesh has 8,100 points. The directions' energies are summed on it by tetrahedra, which have no smearing but converge more slowly with the k-mesh. The density, the spin and orbital moments and the elements' shares have a Gaussian smearing of 0.1 eV. The PAW data and the cutoff, of 528 eV, are the defaults of the DFT code."]}, "run_times": {"this_property": ["r²SCAN single point (12 atoms, 300 k-points, spin-polarised): 41 s on 8 vCPUs (Intel Xeon).", "NumPy and SciPy, dipolar sum over the spin density: 7 s on 8 vCPUs (Intel Xeon).", "r²SCAN single point with force-theorem magnetic anisotropy, continued from the converged state, 2 runs (12 atoms, 300 k-points, spin-polarised): 7.7 min (2,400-point k-mesh for the non-self-consistent bands) and 20 min (8,100-point k-mesh for the non-self-consistent bands) on 8 vCPUs (Intel Xeon).", "Together these used 3.9 vCPU-hours."]}}